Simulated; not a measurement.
{"formula": "Sc3ZrRh4", "space_group": "R-3m", "property": "Bader charges", "method": {"name": "r²SCAN, with Bader's analysis of the density", "program": "our DFT code", "known_error": "In our tests on over 100 crystals, our DFT code's and VASP's mean charges of an element differed by 0.01 e in the median, and by about 0.3 e at most, in perchlorates, where our DFT code's match a calculation with all the electrons."}, "notes": ["Sites are numbered by element in the order of the structure's list, and are given only where an element's atoms differ by 0.05 e or more.", "A Bader charge is not an oxidation state: in a salt it's usually smaller, and in an alloy it also counts how the atoms share the space.", "Our own script averages the atoms' charges, and gives any maximum of the density on a bond between two like atoms of a non-metal or metalloid to those atoms.", "Electrons between the atoms, as in an electride, count as an atom's unless the density has a maximum there."], "structure": {"cell": {"a": 4.574, "c": 22.395}, "sites": [["Sc", "3a", 0, 0, 0], ["Sc", "6c", 0, 0, 0.252], ["Zr", "3b", 0, 0, 0.5], ["Rh", "6c", 0, 0, 0.1262], ["Rh", "6c", 0, 0, 0.3761]], "relaxed_in": "r²SCAN", "starting_structure": "a calculated one from the Alexandria database"}, "values": {"mean_charges_e": {"Sc": 1.58, "Zr": 1.63, "Rh": -1.59}, "charges_of_unlike_sites_e": {"Rh1": -1.56, "Rh2": -1.63}, "mean_basin_volumes_Å3": {"Sc": 10.2, "Zr": 13.1, "Rh": 22.9}}, "ground_state": {"method": "r²SCAN", "program": "our DFT code", "energy_above_hull_meV_per_atom": 14, "magnetic_order": "none"}, "run_times": {"this_property": ["Our DFT code, r²SCAN single point with Bader charges (8 atoms, 864 k-points): 23 s on 4 vCPUs (AMD EPYC)."]}}